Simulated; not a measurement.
{"formula": "RhPt12Cu3", "space_group": "P4/mmm", "property": "relaxed structure and formation energy", "method": {"name": "r²SCAN", "program": "our DFT code", "known_error": "On alloys and other crystals with few anions or none in our tests, it missed measured formation enthalpies by 0.05 eV per atom and volumes by 1.5% on average. Its competing phases and elements may have used any of our builds. Put on one zero, their energies agreed within 0.13 meV per atom in nine of ten, but about one magnetic run in fifty ended in another state."}, "notes": ["A learned potential took the relaxation's first steps, and DFT finished it. No distortion of lower symmetry was looked for, except any that an order of spins or orbitals brings, so the crystal may be unstable against one.", "The values with spin–orbit coupling rest on a further run, with no atom moved and the spins started along c. All the others leave it out. In our tests on six compounds, our DFT code and VASP differed by 0.01 eV per atom on average in the coupling's effect on the formation energy.", "The hull is built from a list of measured and predicted phases of these elements, in the same method. Most of those were relaxed by a learned potential and then loosely by DFT, which in a few left the potential's cell as it was.", "In our tests the cohesive energies of 22 transition metals missed by 0.4 eV per atom on average, and a compound carries its elements' errors in proportion.", "The states at the Fermi level are averaged over about 0.1 eV.", "A label such as Pt1 counts that element's sites, in the structure's order.", "The formation energy is relative to fcc Rh, fcc Pt and fcc Cu.", "Our list of phases has no other structure of this formula, so none was compared.", "The magnetic orders were compared without spin–orbit coupling, which is strong on Rh, and can change which is lowest.", "r²SCAN can give a metal moments that are too large, or that the real one lacks, and can choose the wrong order."], "caution": "Some of these results are doubtful; see the notes after them.", "structure": {"cell": {"a": 3.879, "c": 15.49}, "sites": [["Rh", "1a", 0, 0, 0], ["Pt", "1c", 0.5, 0.5, 0], ["Pt", "1d", 0.5, 0.5, 0.5], ["Pt", "2h", 0.5, 0.5, 0.2522], ["Pt", "4i", 0, 0.5, 0.1276], ["Pt", "4i", 0, 0.5, 0.3758], ["Cu", "1b", 0, 0, 0.5], ["Cu", "2g", 0, 0, 0.2519]], "relaxed_in": "r²SCAN", "before_relaxation": {"source": "a calculated one from the Alexandria database", "space_group": "P4/mmm", "cell": {"a": 3.906, "c": 15.718}, "sites": [["Rh", "1a", 0, 0, 0], ["Pt", "1c", 0.5, 0.5, 0], ["Pt", "1d", 0.5, 0.5, 0.5], ["Pt", "2h", 0.5, 0.5, 0.2521], ["Pt", "4i", 0, 0.5, 0.1275], ["Pt", "4i", 0, 0.5, 0.3757], ["Cu", "1b", 0, 0, 0.5], ["Cu", "2g", 0, 0, 0.2516]]}}, "values": {"formation_energy_eV_per_atom": -0.107, "energy_above_hull_meV_per_atom": 5, "cohesive_energy_eV_per_atom": 5.44, "band_gap_eV": 0.0, "states_at_fermi_level_per_eV_per_atom": 0.92, "unenhanced_sommerfeld_coefficient_mJ_per_K2_per_mol_of_atoms": 2.16, "density_g_per_cm3": 18.77, "volume_Å3_per_atom": 14.57, "magnetic_order": "ferromagnetic", "kind_of_order_is_decided_in_this_method": false, "net_moment_μB_per_formula_unit": 2.31, "formation_energy_with_spin_orbit_eV_per_atom": -0.096, "band_gap_with_spin_orbit_eV": 0.0, "states_at_fermi_level_with_spin_orbit_per_eV_per_atom": 0.94, "dimensions_of_bonding": 3, "is_polar": false, "nearest_neighbours_Å": {"Pt–Cu": 2.73, "Pt–Pt": 2.73, "Rh–Pt": 2.74}, "neighbours": {"Rh": "12 Pt (4 at 2.74 and 8 at 2.77 Å) [cuboctahedron]", "Pt1": "4 Rh at 2.74 Å and 8 Pt at 2.77 Å [cuboctahedron]", "Pt2, Pt3 and Pt5": "8 Pt at 2.73 to 2.74 Å and 4 Cu at 2.73 to 2.74 Å [cuboctahedron]", "Pt4": "2 Cu at 2.73 Å, 8 Pt (6 at 2.74 and 2 at 2.77 Å) and 2 Rh at 2.77 Å [cuboctahedron]", "Cu1 and Cu2": "12 Pt at 2.73 to 2.74 Å [cuboctahedron]"}, "shortest_distances_of_other_pairs_Å": {"Cu–Cu": 3.84, "Rh–Rh": 3.88, "Rh–Cu": 3.9}, "lowest_mixture_of_other_formulas": [{"formula": "Pt3Cu", "space_group": "Cmmm", "share_of_atoms": 0.688, "formation_energy_eV_per_atom": -0.141, "structure_is_from": "Alexandria"}, {"formula": "RhPt2", "space_group": "Immm", "share_of_atoms": 0.188, "formation_energy_eV_per_atom": -0.028, "structure_is_from": "Alexandria"}, {"formula": "Pt7Cu", "space_group": "Fm-3m", "share_of_atoms": 0.125, "formation_energy_eV_per_atom": -0.082, "structure_is_from": "the Materials Project"}], "energy_above_that_mixture_meV_per_atom": 5}, "notes_on_the_results": {"notes": ["Another state ties with parallel spins, which are shown by convention.", "The magnetic order is undecided, since the lowest states are too close to rank with confidence."]}, "run_times": {"relaxation_and_ground_state": ["The learned potential PET-MAD, first guess at the structure, which DFT may not use (16 atoms): 19 s on 4 vCPUs (AMD EPYC).", "Our DFT code, r²SCAN single point, 4 runs (16 atoms): from 27 s (243 k-points, light settings) to 53 s (200 k-points, spin-polarised, light settings) on 4 vCPUs (Intel Xeon), summing to 2.6 min.", "Our DFT code, r²SCAN single point, 13 runs (spin-polarised): from 11 s (16 atoms, 243 k-points, light settings) to 5.3 min (64 atoms, 288 k-points) on 16 vCPUs, summing to 19 min.", "Our DFT code, r²SCAN relaxation (16 atoms, 196 k-points, spin-polarised, 4 steps): 31 s on 16 vCPUs (Intel Xeon).", "Our DFT code, r²SCAN single point with band energies (16 atoms, 1,152 k-points, bands at 111 k-points, spin-polarised): 1.9 min on 16 vCPUs (Intel Xeon).", "Our DFT code, r²SCAN single point with density of states (16 atoms, 98 k-points, 784-point k-mesh for the density of states, spin-polarised): 26 s on 16 vCPUs (Intel Xeon).", "Our DFT code, r²SCAN+SOC single point with density of states (16 atoms, 98 k-points, 784-point k-mesh for the density of states): 2.2 min on 16 vCPUs (Intel Xeon).", "Together these used 6.5 vCPU-hours."]}}